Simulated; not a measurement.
{"title": "A matched pair for the selective deposition of Ru: Ru(tmm)(CO)₃, with HexSH as the inhibitor, on TiN(100) and on Si₃N₄", "precursor": "Ru(tmm)(CO)₃ [tricarbonyl(trimethylenemethane)ruthenium]", "inhibitor": "HexSH [hexanethiol]", "co-reactant": "H₂ [hydrogen]", "series": ["Selective deposition: Ru(tmm)(CO)₃ [tricarbonyl(trimethylenemethane)ruthenium], after each inhibitor, on two surfaces. The first is bare TiN(100), and the second is amorphous Si₃N₄ with 4.3 NH₂ and 4.3 NH per nm²"], "method": "Plane-wave PAW DFT, on periodic slabs. Learned potentials quenched any glass and proposed the poses and paths, and r²SCAN+rVV10 refined the lowest, so it gives the structures, bond lengths and charges. The other functionals' energies are single points on those structures, with hybrids only where the slab has a gap. A lower pose or path may exist, and only a few sorts of first reaction were searched. On a layer those were up to three sorts at what is left of the surface, and one attack on the inhibitor.", "known_errors": "Such calculations failed our test of whether they predict a measured selectivity. A kinetic rule, which we fixed beforehand, turned their energies into a call of growth on one surface, on the other, or with no selectivity. It was right for 22 of 50 published cases (44%), where always saying “no selectivity” is right for 25. Of the 25 selective cases it got 6 and had 3 backwards, and it called 9 of the other 25 selective. Where all the functionals agreed it was right for 19 of 38. On 24 further cases it got 11, as does that same guess. This tests the slabs, the energies and that rule together, and says nothing of any one energy's accuracy. The simpler comparisons of rates that are given here weren't tested themselves, and neither they nor the methods' agreement should be read as a forecast of whether or where a film grows. Each surface is one small, ideal patch, which is taken to stay as it is. A rate is that of the most reactive site that was found, however scarce, so a face with few such sites can seem as reactive as one with many. Steps, grain boundaries, dirt, later reactions, the precursor's decomposition in the gas and the growth of nuclei are left out, so a ratio of first steps' rates isn't a film's selectivity. This method's transition states missed our check against measurements: r²SCAN+rVV10 put 18 of 19, mostly of small molecules on silicon and metals, lower against the gas than experiments do, and was off by 0.38 eV on average (76% of their mean size, or 3.7 decades in a rate at 250 °C), and rev-vdW-DF2 by 0.30 eV (59%). A second check judged r²SCAN+rVV10's mean errors by pass marks that we fixed beforehand. Its measurements are mostly of small molecules, and its desorptions mostly of weakly bound ones, near 200 K. The 55 free-energy barriers to desorption from metals were 22% off, mostly too high, which passes, but is no better than guessing one value for all (rev-vdW-DF2 was 30% off, mostly too low, and misses). Without Au and Ag r²SCAN+rVV10's error is 32%, which would miss. The 31 on bare oxides and graphite were 18% off, which passes (rev-vdW-DF2 was 29% off, and misses). The 20 prefactors of desorption were 1.5 decades off, mostly too high, which only just passes, but is no better than guessing one value for all. The 16 free-energy barriers to a first reaction on metals were 26% off, mostly too low, which misses (rev-vdW-DF2 was 26% off, mostly too low, and misses). The 14 free-energy barriers to a layer's decomposition on metals were 51% off, mostly too high, which misses, and is no better than guessing one value for all (rev-vdW-DF2 was 50% off, and misses). The worst was four times too high, in a perfect layer that left its fragments no free site, and 3 more layers gave no value. The 10 chances that a precursor reacts at a collision were 4.2 decades off, too high in 8, which misses, and is no better than guessing one value for all (rev-vdW-DF2 was 4.0 decades off, too high in 8, and misses). About half of those references are our estimates from the dose that saturates a face, whereas the calculation is for its best site. The 12 chances that H₂ or CH₄ reacts at a collision with a metal were 1.6 decades off, too high in 12, which passes (rev-vdW-DF2 was 1.0 decades off, too high in 10, and passes). The 43 full layers' densities were 27% off, which misses. On metals the outcome was right for 42 of 43 molecules that react on heating, and 18 of 27 that leave whole, which misses. Another 5 of its slowest cases hadn't ended. No rate was checked for a precursor of Mo, Ru or Hf, on a native oxide, or for any precursor on a layer. The Si₃N₄ slab isn't in its lowest form. The values here count from the slab as it was prepared, unless they say otherwise.", "definitions": "Energies are electronic ones, in eV, with no zero-point term. A binding energy, a top and a reaction energy count from the surface and the molecule apart, and are negative where they lie lower. A reaction's top is its highest saddle, or what stands in for one, and its products may lie higher still. Its barrier is that top above the whole molecule's bound state, as it's given. No barrier was searched between that state and the gas or a path's start, so the desorption barrier is taken as the binding's size. A reaction's values are those of the site where its path was followed, and its product may lie lower at another. A table of the fastest reaction's rates takes each method's own fastest at each temperature. But on a layer each reaction's way in from the gas was followed too, and gives the top where it's the harder step. A layer's loss counts from the intact layer, with any co-reactant apart. It's that of one of the better-held molecules, so a weaker one may go sooner, and the last ones later. A method that has no value for it is given r²SCAN+rVV10's in the fates. Those and the uptakes are a freshly dosed layer's, before any co-reactant. A star marks what is bound to the surface, and ·H a molecule or ligand that has taken up a hydrogen.", "rates": {"about": "Rates are by transition-state theory, from each named method's energies on r²SCAN+rVV10's structures, with a value for each temperature. The spread is the range of the methods' logarithms. rev-vdW-DF2 and optB88-vdW are close kin, so their agreement shows little. Gases are ideal, with their translation, rigid rotation, symmetry number and spin. Calculated vibrations are r²SCAN+rVV10's harmonic ones, of the whole molecule and of the surface's light atoms that it engages. A small imaginary one counts as real, and any under 50 cm⁻¹ is raised to that. Estimated vibrations come from a rule of ours, which turns a gas's rigid motions into soft vibrations and is fitted to calculated ones, so their prefactors are only typical ones. On 919 calculated states, most of them outside that fit, it misses the free energy's thermal part by 12% on average (about 13-fold in a rate at 280 °C), and by far more with bulky ligands, so it's shifted to match a like calculated state where there is one. For a bulky precursor that is bonded or reacting on an insulator's layer, that shift instead comes from fits of ours to how tightly its structure is held, made on about 4,000 calculated states. With each face left out in turn, they miss those states' thermal part by 5% on average (about threefold in a rate at 250 °C). They're less sure in the most crowded states, and at a top that is no saddle. On a conductor's layer the same fits are used, and are less sure, since they were made on insulators. They're corrected there by half of their mean miss on the clean face, for that precursor or else for others. Every site is taken to cover 0.2 nm², to match the calculated one, to ignore its neighbours and to trap each molecule that strikes it while it's empty. Desorption follows from that by detailed balance. “At once” marks a constant over kT/h, about 10¹³ s⁻¹, where this theory fails and no spread is given. A reaction's rate is how fast an unreacted site is converted for good, if that were its only reaction. A product can fall back until its by-product leaves, or until a further step uses it up, which is assumed to take a second. Only the time that a site spends unreacted is counted, so a rate can exceed that step's. A layer's group that leaves as a molecule counts as lost only once it's in the gas. An H atom that splits off an arriving molecule on a metal is assumed not to return. The rate includes the wait for a molecule, so it can't exceed the collisions, and methods that all reach that limit may still differ on the barrier. Tunnelling, other conformers and a weakly bound molecule's free gliding are left out, so the spread isn't the whole error. These are single steps on an ideal face, and not rates of growth.", "celsius": [150, 250, 350], "pressures_Pa": {"precursor": 10, "inhibitor": 100, "co-reactant": 100}}, "surfaces": {"TiN(100)": {"is": "bare TiN(100)", "work_function_eV": {"r²SCAN+rVV10": 2.79}}, "Si₃N₄": {"is": "amorphous Si₃N₄ with 4.3 NH₂ and 4.3 NH per nm²", "note": "This is one patch of 1.2 nm² of one glass, whose sites differ from each other and from other patches'. Its top has tetrahedra that share an edge, which may be unusually reactive.", "slab's_band_edges_from_the_vacuum_eV": {"r²SCAN+rVV10": {"highest_filled": -4.53, "lowest_empty": -0.76}, "HSE06-D3(BJ)": {"highest_filled": -5.15, "lowest_empty": -0.75}}}}, "precursor_on_the_clean_surfaces": {"TiN(100)": {"cell": "1.16 nm², 104 atoms before the gas, 3×3 k-points and 540 eV", "whole_molecule": {"held_by": "2 bonds between its C and the face's Ti and 3 bonds between its O and the face's Ti", "shortest_distances_Å": {"its C to the face's Ti": 2.13, "its O to the face's Ti": 2.13}, "its_most_stretched_bond": "C–O, by 8%", "bader_charge_of_the_bound_molecule_e": -1.15, "binding_energy_eV": {"r²SCAN+rVV10": -1.53, "rev-vdW-DF2": -1.04, "optB88-vdW": -1.26, "spread": "0.49 eV (32%)"}, "vibrations": "calculated", "desorption": {"log10_prefactor_per_second_at_250_C": 19.3, "log10_rate_constant_per_second": {"r²SCAN+rVV10": [1.7, 5.1, 7.4], "rev-vdW-DF2": [7.6, 9.9, 11.4], "optB88-vdW": [5.0, 7.8, 9.6], "spread": [5.9, 4.8, 4.0]}}}, "fastest_reaction_by_r²SCAN+rVV10_at_250_C": {"equation": "Ru(tmm)(CO)₃ → Ru(tmm)(CO)₂* + CO*", "doubts": ["Some of these results are doubtful; see the notes after them."], "sort": "scission of its Ru–CO bond", "lengths_at_its_top_Å": {"Ru–C, parting": 2.74}, "bader_charge_of_the_gas's_atoms_at_its_end_e": -1.15, "reaction_energy_eV": {"r²SCAN+rVV10": -1.75, "rev-vdW-DF2": -1.32, "optB88-vdW": -1.57, "spread": "0.43 eV (25%)"}, "vibrations": "calculated", "log10_prefactor_per_second_at_250_C": 13.1, "notes_on_the_results": {"doubts": ["By r²SCAN+rVV10 at 250 °C its product mostly falls back, so its rate rests on the assumed further step, and would be higher if that is quicker, as when its parts move apart on the metal or one of them desorbs.", "Its reaction energy is that of a lower form of the product, to which no way was calculated."]}}, "other_reactions": [{"equation": "Ru(tmm)(CO)₃ → RuC₇H₆O₃*, with new covalent bonds", "r²SCAN+rVV10": {"reaction_energy_eV": -1.32}, "notes_on_the_results": {"doubts": ["At 250 °C its product mostly falls back."]}}, {"equation": "Ru(tmm)(CO)₃ → C₇H₅O₃Ru* + H*, by C–H scission, with the H going to the face's N", "r²SCAN+rVV10": {"reaction_energy_eV": 0.11}, "notes_on_the_results": {"doubts": ["At 250 °C its product mostly falls back."]}}]}, "Si₃N₄": {"cell": "1.16 nm², 105 atoms before the gas, 1×1 k-points and 540 eV", "whole_molecule": {"held_by": "no bond or hydrogen bond, going by distances", "shortest_distances_Å": {"its H to the face's N": 2.42}, "bader_charge_of_the_bound_molecule_e": -0.03, "binding_energy_eV": {"r²SCAN+rVV10": -0.68, "rev-vdW-DF2": -0.58, "optB88-vdW": -0.78, "HSE06-D3(BJ)": -0.76, "ωB97M-V": -0.72, "spread": "0.20 eV (29%)"}, "vibrations": "calculated", "desorption": {"log10_prefactor_per_second_at_250_C": 17.0, "log10_rate_constant_per_second": {"r²SCAN+rVV10": [10.3, 11.6, 12.4], "rev-vdW-DF2": [11.5, 12.6, "at once"], "optB88-vdW": [9.1, 10.6, 11.7], "HSE06-D3(BJ)": [9.3, 10.8, 11.8], "ωB97M-V": [9.8, 11.2, 12.1], "spread": [2.4, 2.0, null]}}}, "fastest_reaction_by_r²SCAN+rVV10_at_250_C": {"equation": "Ru(tmm)(CO)₃ → Ru(tmm)(CO)₂* + CO", "sort": "loss of its CO to the gas", "lengths_at_its_top_Å": {"Ru–C, parting": 2.59, "Ru–N, forming": 2.79}, "reaction_energy_with_the_by_product_in_the_gas_eV": {"r²SCAN+rVV10": 0.4, "rev-vdW-DF2": 0.5, "optB88-vdW": 0.27, "HSE06-D3(BJ)": 0.17, "ωB97M-V": 0.06, "spread": "0.44 eV (110%)"}, "desorption_barrier_of_the_by_product_eV": {"r²SCAN+rVV10": 0.23, "rev-vdW-DF2": 0.2, "optB88-vdW": 0.27, "HSE06-D3(BJ)": 0.23, "ωB97M-V": 0.22, "spread": "0.07 eV (30%)"}, "vibrations": "calculated", "log10_prefactor_per_second_at_250_C": 13.0}, "other_reactions": [{"equation": "N–H* + Ru(tmm)(CO)₃ → N–Ru(CO)₃(tmm·H)*", "doubts": ["Some of these results are doubtful; see the notes after them."], "r²SCAN+rVV10": {"reaction_energy_eV": -0.41}, "notes_on_the_results": {"doubts": ["At 250 °C its product mostly falls back.", "Its saddle is very loose, or another motion's.", "Its reaction energy is that of a lower form of the product, to which no way was calculated."]}}, {"equation": "Ru(tmm)(CO)₃ → RuC₇H₆O₃(NH₂)*, with what it took from the face in brackets", "r²SCAN+rVV10": {"reaction_energy_eV": -0.61}}]}}, "inhibitor_on_the_clean_surfaces": {"TiN(100)": {"cell": "1.16 nm², 104 atoms before the gas, 3×3 k-points and 510 eV", "doubts": ["Some of these results are doubtful; see the notes after them."], "whole_molecule": {"held_by": "1 bond between its S and the face's Ti", "shortest_distances_Å": {"its S to the face's Ti": 2.69}, "bader_charge_of_the_bound_molecule_e": -0.07, "binding_energy_eV": {"r²SCAN+rVV10": -1.31, "rev-vdW-DF2": -1.12, "optB88-vdW": -1.32, "spread": "0.20 eV (15%)"}, "vibrations": "calculated", "desorption": {"log10_prefactor_per_second_at_250_C": 18.5, "log10_rate_constant_per_second": {"r²SCAN+rVV10": [3.9, 6.7, 8.6], "rev-vdW-DF2": [6.1, 8.5, 10.1], "optB88-vdW": [3.8, 6.6, 8.5], "spread": [2.3, 1.9, 1.6]}}}, "fastest_reaction_by_r²SCAN+rVV10_at_250_C": {"equation": "HexSH → C₆H₁₃S* + H*, by S–H scission, with the H going to the face's N", "doubts": ["Some of these results are doubtful; see the notes after them."], "sort": "scission of its S–H bond at the face's N", "lengths_at_its_top_Å": {"S–H, parting": 1.56, "H–N, forming": 1.45}, "bader_charge_of_the_gas's_atoms_at_its_end_e": -0.29, "vibrations": "calculated", "log10_prefactor_per_second_at_250_C": 12.8, "notes_on_the_results": {"doubts": ["By r²SCAN+rVV10 at 250 °C its H could return within a second, so its rate holds only if that H is carried off."]}}, "other_reactions": [{"equation": "HexSH → C₆H₁₃S* + H*, by S–H scission, on the face's metal atoms", "doubts": ["Some of these results are doubtful; see the notes after them."], "notes_on_the_results": {"doubts": ["On its path the molecule comes near its periodic image, so the values include that contact.", "Its reaction energy is that of a lower form of the product, to which no way was calculated."]}}, {"equation": "HexSH → SH* + C₆H₁₃*", "doubts": ["Some of these results are doubtful; see the notes after them."], "notes_on_the_results": {"doubts": ["On its path the molecule comes near its periodic image, so the values include that contact."]}}], "notes_on_the_results": {"doubts": ["The bound molecule comes within 2.3 Å of its periodic image, so its energy includes that contact."]}}, "Si₃N₄": {"cell": "1.16 nm², 105 atoms before the gas, 1×1 k-points and 510 eV", "whole_molecule": {"held_by": "1 hydrogen bond between its H and the face's N and 1 hydrogen bond between its S and the face's H", "shortest_distances_Å": {"its H to the face's N": 2.12, "its S to the face's H": 2.48}, "bader_charge_of_the_bound_molecule_e": -0.03, "binding_energy_eV": {"r²SCAN+rVV10": -0.86, "rev-vdW-DF2": -0.8, "optB88-vdW": -1.03, "HSE06-D3(BJ)": -1.02, "ωB97M-V": -0.9, "spread": "0.23 eV (27%)"}, "vibrations": "calculated", "desorption": {"log10_prefactor_per_second_at_250_C": 17.9, "log10_rate_constant_per_second": {"r²SCAN+rVV10": [8.8, 10.5, 11.7], "rev-vdW-DF2": [9.4, 11.1, 12.1], "optB88-vdW": [6.8, 8.9, 10.3], "HSE06-D3(BJ)": [6.9, 9.0, 10.4], "ωB97M-V": [8.2, 10.1, 11.3], "spread": [2.6, 2.2, 1.8]}}}, "fastest_reaction_by_r²SCAN+rVV10_at_250_C": {"equation": "NH₂* + HexSH → C₆H₁₃S* + NH₃", "sort": "condensation of its S–H with the face's N–H group", "lengths_at_its_top_Å": {"S–H, parting": 2.35, "H–N, forming": 1.02, "Si–S, forming": 2.83}, "reaction_energy_with_the_by_product_in_the_gas_eV": {"r²SCAN+rVV10": -0.37, "rev-vdW-DF2": -0.38, "optB88-vdW": -0.53, "HSE06-D3(BJ)": -0.55, "ωB97M-V": -0.42, "spread": "0.18 eV (49%)"}, "desorption_barrier_of_the_by_product_eV": {"r²SCAN+rVV10": 0.55, "rev-vdW-DF2": 0.52, "optB88-vdW": 0.58, "HSE06-D3(BJ)": 0.56, "ωB97M-V": 0.54, "spread": "0.06 eV (11%)"}, "vibrations": "calculated", "log10_prefactor_per_second_at_250_C": 11.5}, "other_reactions": [{"equation": "HexSH → C₆H₁₃S* + H*, by S–H scission, opening one of the face's Si–N bonds", "notes_on_the_results": {"doubts": ["At 250 °C its product mostly falls back."]}}]}}, "inhibitor_layers": {"TiN(100)": {"form": "a layer of C₆H₁₃S from HexSH, held by S–Ti bonds (HexSH → C₆H₁₃S* + ½ H₂)", "doubts": ["Some of these results are doubtful; see the notes after them."], "molecules_in_the_cell": 10, "molecules_per_nm2": 5.6, "height_Å": 9.9, "bonds_to_the_face": {"S–Ti": {"for_each_molecule": 2.0, "mean_Å": 2.61}}, "share_of_the_face_hidden_from_above": 1.0, "widest_opening_from_above_Å": 0.0, "widest_opening_with_one_missing_Å": 1.3, "energy_of_adding_the_first_eV": {"r²SCAN+rVV10": -1.79, "rev-vdW-DF2": -1.51, "optB88-vdW": -1.72, "spread": "0.28 eV (16%)"}, "loss_by_heat": {"equation": "2 C₆H₁₃S* → C₁₂H₂₆S* + S*", "doubts": ["Some of these results are doubtful; see the notes after them."], "reaction_energy_eV": {"r²SCAN+rVV10": 1.03, "rev-vdW-DF2": 1.02, "optB88-vdW": 0.97, "spread": "0.06 eV (6%)"}, "vibrations": "calculated and estimated", "log10_rate_of_crossing_its_top_per_molecule_per_second": {"r²SCAN+rVV10": [-11.3, -6.6, -3.3], "rev-vdW-DF2": [-10.1, -5.6, -2.5], "optB88-vdW": [-9.2, -4.8, -1.9], "spread": [2.1, 1.8, 1.4]}, "notes_on_the_results": {"doubts": ["By r²SCAN+rVV10 at 250 °C its product mostly falls back, so its rate of crossing is an upper limit on its decomposing by this path.", "A stretch of its way has no located saddle, and a higher one may lie there.", "Bonds other than its own changed too, and the energies include that.", "In 2 C₆H₁₃S* → C₁₂H₂₆S* + S* nothing was followed to the gas. Its products lie where the path ended, which may be far above their lowest places. So the molecule may decompose nearly as fast as it crosses that top."]}}, "loss_by_H₂": {"equation": "C₆H₁₃S* + H₂ → HexSH + H* (one of its paths)", "doubts": ["Some of these results are doubtful; see the notes after them."], "note": "In r²SCAN+rVV10 its top is crossed far faster than this, and the rate is set by the escape of what leaves.", "reaction_energy_with_the_by_product_adsorbed_eV": {"r²SCAN+rVV10": 0.99, "rev-vdW-DF2": 1.02, "optB88-vdW": 0.99, "spread": "0.03 eV (3%)"}, "reaction_energy_with_the_by_product_in_the_gas_eV": {"r²SCAN+rVV10": 2.23, "rev-vdW-DF2": 2.02, "optB88-vdW": 2.37, "spread": "0.35 eV (16%)"}, "vibrations": "calculated", "log10_rate_per_molecule_per_second": {"r²SCAN+rVV10": [-15.4, -10.4, -7.1], "rev-vdW-DF2": [-12.9, -8.6, -6.3], "optB88-vdW": [-17.0, -11.7, -8.1], "spread": [4.1, 3.1, 1.8]}, "notes_on_the_results": {"doubts": ["A stretch of its way has no located saddle, and a higher one may lie there.", "This is of H₂'s binding. No bound state of the whole molecule was found."]}}, "notes_on_the_results": {"doubts": ["The program warned of the cell with 11 molecules (density in vacuum)."]}}, "Si₃N₄": {"form": "a layer of C₆H₁₃S and H from HexSH, held by S–Si bonds, in which each molecule has opened one of the face's own bonds (HexSH → C₆H₁₃S* + H*)", "doubts": ["Some of these results are doubtful; see the notes after them."], "molecules_in_the_cell": 3, "molecules_per_nm2": 2.6, "height_Å": 6.6, "bonds_to_the_face": {"S–Si": {"for_each_molecule": 1.0, "mean_Å": 2.17}}, "share_of_the_face_hidden_from_above": 0.83, "widest_opening_from_above_Å": 3.3, "widest_opening_with_one_missing_Å": 3.1, "face's_protons_left_in_the_cell": {"N–H": 18}, "energy_of_adding_the_first_eV": {"r²SCAN+rVV10": -1.61, "rev-vdW-DF2": -1.46, "optB88-vdW": -1.68, "HSE06-D3(BJ)": -1.76, "ωB97M-V": -1.62, "spread": "0.30 eV (19%)"}, "notes_on_the_results": {"doubts": ["By r²SCAN+rVV10 this form wouldn't be taken up in 100 s at 100 Pa and then stay for a second, between 100 and 300 °C, so the layer may not form.", "Its first molecule's energy is -1.61 eV in r²SCAN+rVV10, where the separate calculation of its reactions on the clean face gave -0.88, at another site or in another pose or cell."]}}}, "precursor_on_a_full_layer": {"TiN(100)": {"cell": "1.78 nm², with 360 atoms in the slab and its layer, 2×2 k-points and a cutoff of 540 eV", "not_searched": ["The clean face's reaction Ru(tmm)(CO)₃ → C₇H₅O₃Ru* + H*, by C–H scission, with the H going to the face's N wasn't searched here.", "The clean face's reaction Ru(tmm)(CO)₃ → RuC₇H₆O₃*, with new covalent bonds wasn't searched here."], "whole_molecule": {"held_by": "no bond or hydrogen bond, going by distances", "shortest_distances_Å": {"its O to an inhibitor's H": 2.55}, "height_of_its_Ru_above_the_undisturbed_layer's_highest_heavy_atom_Å": 3.9, "bader_charge_of_the_bound_molecule_e": -0.01, "binding_energy_eV": {"r²SCAN+rVV10": -0.3, "rev-vdW-DF2": -0.24, "optB88-vdW": -0.41, "spread": "0.17 eV (57%)"}, "vibrations": "estimated", "desorption": {"log10_rate_constant_per_second": {"r²SCAN+rVV10": ["at once", "at once", "at once"], "rev-vdW-DF2": ["at once", "at once", "at once"], "optB88-vdW": ["at once", "at once", "at once"]}}}}, "Si₃N₄": "It wasn't calculated, since this layer isn't shown to stay at any of these temperatures, by any of the methods."}, "precursor_on_a_layer_with_one_molecule_missing": {"TiN(100)": {"cell": "1.78 nm², with 340 atoms in the slab and its layer, 2×2 k-points and a cutoff of 540 eV", "not_searched": ["The clean face's reaction Ru(tmm)(CO)₃ → C₇H₅O₃Ru* + H*, by C–H scission, with the H going to the face's N wasn't searched here.", "The clean face's reaction Ru(tmm)(CO)₃ → RuC₇H₆O₃*, with new covalent bonds wasn't searched here."], "whole_molecule": {"held_by": "no bond or hydrogen bond, going by distances", "shortest_distances_Å": {"its H to an inhibitor's H": 2.18}, "height_of_its_Ru_above_the_undisturbed_layer's_highest_heavy_atom_Å": 2.0, "bader_charge_of_the_bound_molecule_e": -0.02, "binding_energy_eV": {"r²SCAN+rVV10": -0.57, "rev-vdW-DF2": -0.49, "optB88-vdW": -0.76, "spread": "0.27 eV (47%)"}, "vibrations": "estimated", "desorption": {"log10_rate_constant_per_second": {"r²SCAN+rVV10": [12.2, "at once", "at once"], "rev-vdW-DF2": ["at once", "at once", "at once"], "optB88-vdW": [9.8, 11.3, 12.3]}}}, "fastest_reaction_by_r²SCAN+rVV10_at_250_C": {"equation": "[C₆H₁₃S]* + Ru(tmm)(CO)₃ → [C₆H₁₃S]Ru(tmm)(CO)₂* + CO, where the inhibitor's group is in square brackets", "doubts": ["Its way in between the inhibitors wasn't followed all the way from the gas, and may have a higher point.", "Some of these results are doubtful; see the notes after them."], "sort": "an attack at a lone pair of the inhibitor's S", "lengths_at_its_top_Å": {"Ru–C, parting": 2.6, "Ru–S, forming": 3.0}, "reaction_energy_with_the_by_product_in_the_gas_eV": {"r²SCAN+rVV10": 1.52, "rev-vdW-DF2": 1.86, "optB88-vdW": 1.53, "spread": "0.34 eV (22%)"}, "desorption_barrier_of_the_by_product_eV": "The products lie under 0.1 eV higher apart than where the path ended, which may be a strained state.", "vibrations": "estimated", "log10_prefactor_per_second_at_250_C": 10.2, "notes_on_the_results": {"doubts": ["Its saddle wasn't followed down to the reactants and the products.", "Other bonds changed too, or an inhibitor was pushed up, and the energies include that."]}}}, "Si₃N₄": "It wasn't calculated, since this layer isn't shown to stay at any of these temperatures, by any of the methods."}, "comparison": {"about": "These are calculated steps on ideal slabs, and no forecast of whether or where a film grows, even where the methods agree. A rule that we built on such steps called 22 of 50 published cases of selective deposition rightly (44%), where always saying “no selectivity” gets 25. What follows comes from the same states as the rates above. The precursor's uptake is how often an empty site gains it for at least a second. Where the bound molecule stays that long, every collision is assumed to count, less any that a calculated saddle before that state turns back. Otherwise it's the collisions times the chance of its likeliest reaction that leaves its central atom there. It has a range where a product can fall back or carry that atom off, or where the whole molecule, if it ignored its neighbours, would fill most sites but leaves within a second, as the further step that uses that state up takes a second or no time. Where r²SCAN+rVV10 has a by-product leave within that second, its calculated exit is the further step, and gives no range. By our own criterion the inhibitor stays where a lone molecule takes the layer's form within 100 s at 100 Pa, and then can't return to the gas within a second. A form that loses an H to a metal, or an acidic one to a bare metallic nitride's N or a metal's adsorbed O (whose hop to the metal is assumed), stays instead unless it's over 0.2 eV uphill in free energy, with that H adsorbed or gone as H₂ at 0.1 Pa, and always where we lack the H's energy. The layer is then taken to be complete, unless heat removes one of its molecules, or takes one over the top of a scission on a metal (other than a β hydrogen's), within a second, which may only thin it, and the precursor then has no rate. Nor has it where a form that wouldn't last crosses such a top, or loses one of two fragments other than H, sooner than it returns to the gas. Otherwise, where no form stays the surface is taken to be clean, though a few molecules may still break there, and where only another form does, whose layer wasn't calculated, the precursor has no rate. A layer is full by our own cut-off on what a further molecule gains, and a missing molecule's site is as it was before the inhibitor came. Further bonds, cross-links and reactions of a molecule's leftover ligands are left out, and only a few sorts of loss were searched. A form that has given off a by-product is assumed not to return, though on a hydroxylated oxide it might, by taking a neighbouring OH's proton.", "the_inhibitor's_fate": {"TiN(100)": {"r²SCAN+rVV10": ["stays", "stays", "stays"], "rev-vdW-DF2": ["stays", "stays", "stays"], "optB88-vdW": ["stays", "stays", "stays"]}, "Si₃N₄": {"r²SCAN+rVV10": ["has no known fate (its layer's energies and a lone molecule's disagree)", "has no known fate (its layer's energies and a lone molecule's disagree)", "doesn't stay"], "rev-vdW-DF2": ["has no known fate (its layer's energies and a lone molecule's disagree)", "has no known fate (its layer's energies and a lone molecule's disagree)", "doesn't stay"], "optB88-vdW": ["has no known fate (its layer's energies and a lone molecule's disagree)", "has no known fate (its layer's energies and a lone molecule's disagree)", "stays in another form"], "HSE06-D3(BJ)": ["has no known fate (its layer's energies and a lone molecule's disagree)", "has no known fate (its layer's energies and a lone molecule's disagree)", "doesn't stay"], "ωB97M-V": ["doesn't stay by the paths that were found", "doesn't stay by the paths that were found", "doesn't stay"]}}, "log10_of_the_precursor's_uptake_on_TiN(100)_over_that_on_Si₃N₄": {"without the inhibitor": {"r²SCAN+rVV10": ["9.8 to 14.6", "7.6 to 13.8", "4.3 to 12.1"], "rev-vdW-DF2": ["6.8 to 14.6", "3.6 to 12.0", "0.9 to 9.7"], "optB88-vdW": ["6.6 to 12.8", "3.6 to 11.2", "0.9 to 9.0"], "spread": [3.2, 4.0, 3.4]}}, "at_250_C": {"the inhibitor": "By r²SCAN+rVV10, on TiN(100) the inhibitor stays, and on Si₃N₄ it has no known fate (its layer's energies and a lone molecule's disagree). On TiN(100) the layer's form lasts only if the H that it loses is carried off. On Si₃N₄ the inhibitor would react in about 10^3.7 s, so a longer dose or a slightly lower barrier would leave some of it. By ωB97M-V, on Si₃N₄ it doesn't stay by the paths that were found.", "without the inhibitor": "By r²SCAN+rVV10, on TiN(100) the precursor is taken up by reacting (Ru(tmm)(CO)₃ → Ru(tmm)(CO)₂* + CO*), at about 10^3 s⁻¹, or at about 10^4 s⁻¹ if the product of another path (Ru(tmm)(CO)₃ → RuC₇H₆O₃*, with new covalent bonds), which can fall back, is used up at once. On Si₃N₄ the precursor is taken up by reacting (Ru(tmm)(CO)₃ → Ru(tmm)(CO)₂* + CO), at about 10^-10 s⁻¹, or at about 10^-5 s⁻¹ if the product of another path (N–H* + Ru(tmm)(CO)₃ → N–Ru(CO)₃(tmm·H)*), which can fall back, is used up at once. Its calculated uptake is at least tenfold faster on TiN(100) by all 3 methods."}}, "run_times": {"about": "Measured hours of all the calculations that this pair draws on, most of which other records share. A card is a GPU.", "programs": ["dft", "dft", "PET-MAD-S 1.6.0", "dft-python", "simple-dftd3 1.7"], "r²SCAN+rVV10": {"core_hours": 3238.88}, "rev-vdW-DF2": {"core_hours": 271.96}, "optB88-vdW": {"core_hours": 290.55}, "HSE06-D3(BJ)": {"core_hours": 3.35, "card_hours": 0.12}, "ωB97M-V": {"core_hours": 5.38, "card_hours": 0.22}, "searches, and other runs": {"core_hours": 1407.81, "card_hours": 0.33}}}